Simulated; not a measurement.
{"formula": "TaNbB", "space_group": "Cmcm", "property": "orbital make-up of the electronic states", "method": {"name": "r²SCAN, with Löwdin's projections of the states", "program": "our DFT code", "known_error": "In our tests on 61 crystals, our DFT code and VASP agreed within 0.05 eV on a centre and 1 point on a share nine times in ten, but another choice of orbitals often changes a share by 10 to 60% of itself, and typically moves a centre by 0.1 eV, or by 0.3 for an early metal's d and 0.7 for a metal's p."}, "notes": ["Our DFT code projects the states on free atoms' orbitals, made orthogonal by Löwdin's method, and our own script averages over energy, so counts and shares are approximate.", "A shell's centre is the mean energy of the middle 80% of its filled states, over all its element's atoms, and its marks are the means around their 10% and 90% points. Its count includes its share of the bonds, so a formally empty shell has one too.", "Energies are from the Fermi level, and states are counted down to −17 eV. A shell may have gaps between its marks, so its centre is a mean and needn't be a level. Weight in a distant band can pull a mark far out, and the centre too.", "Densities of states are of both spins, and are converged to about 5%, except beside narrow peaks and in dips. Those at the Fermi level are averaged over about 0.1 eV, so beside a steep edge they take in its tail.", "The rest of the states lies in shells that aren't named, such as most elements' outer s, or in no orbital, as between the atoms. Most metals' empty p shells aren't projected on, so their neighbours' counts and shares take in part of that weight.", "These states are calculated without spin–orbit coupling, which would split Ta 5d."], "structure": {"cell": {"a": 3.302, "b": 15.577, "c": 3.191}, "sites": [["Ta", "4c", 0, 0.1972, 0.25], ["Nb", "4c", 0, 0.4173, 0.25], ["B", "4c", 0, 0.0325, 0.25]], "relaxed_in": "r²SCAN", "starting_structure": "a calculated one from the Open Quantum Materials Database"}, "values": {"filled_shells": {"Ta 5d": {"electrons_per_atom": 3.9, "centre_eV": -1.76, "lower_mark_eV": -3.9, "upper_mark_eV": -0.5}, "Nb 4d": {"electrons_per_atom": 4.1, "centre_eV": -2.5, "lower_mark_eV": -6.3, "upper_mark_eV": -0.5}, "B 2p": {"electrons_per_atom": 2.5, "centre_eV": -3.94, "lower_mark_eV": -7.9, "upper_mark_eV": -1.4}}, "states_at_the_fermi_level_per_eV_per_atom": 0.5, "mean_states_per_eV_per_atom_in_ranges_from_the_fermi_level": {"−1.5 to 0 eV": 0.86, "−0.3 to 0 eV": 0.59, "0 to 0.3 eV": 0.43, "0 to 1.5 eV": 0.32}, "shares_at_the_fermi_level_percent": {"Nb 4d": 41, "Ta 5d": 40, "B 2p": 7, "the rest": 12}, "states_at_the_fermi_level_per_eV_per_atom_of_its_element": {"Ta 5d": 0.6, "Nb 4d": 0.61, "B 2p": 0.11}}, "ground_state": {"method": "r²SCAN", "program": "our DFT code", "energy_above_hull_meV_per_atom": 34, "magnetic_order": "none"}, "notes_on_the_results": {"notes": ["Within 1.5 eV of the Fermi level the density of states, per eV and atom and averaged over about 0.1 eV, is highest (1.12) at −1.15 eV. It stays above half of that from −2.48 to −0.08 eV, which reaches beyond those 1.5 eV. Within 1.5 eV of the Fermi level it is lowest (0.21) at +0.65 eV."]}, "run_times": {"this_property": ["Our DFT code, r²SCAN single point with density of states (6 atoms, 11×11×11 k-mesh, 8,400-point k-mesh for the density of states): 24 s on 16 vCPUs (AMD EPYC)."]}}